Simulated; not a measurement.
{"formula": "Rb3Mn2GeCl9", "space_group": "P-3m1", "property": "refractive index and optical absorption", "method": {"name": "r²SCAN+U+rVV10 by independent particles, moved to HSE06's gap, without excitons, local fields, phonons or spin–orbit coupling", "program": "dft", "known_error": "We have no test on magnets, and in our tests on 54 other crystals with direct gaps over 1.2 eV, it missed the refractive index measured below the gap by 3% on average."}, "notes": ["In a magnet one shift for all transitions is crude, and those within an ion's own shell, which colour many such crystals, are missing.", "The onsets share the error of HSE06's gap. We have no test on such magnets, and in our tests on 44 magnetic insulators of 3d metals HSE06 missed the measured gap by 0.7 eV on average.", "The remaining notes are on the crystal's structure and ground state.", "In our tests on five chlorides and bromides, the gap in r²SCAN with a U was up to 1.5 eV too narrow.", "r²SCAN+U+rVV10 can choose the wrong magnetic order, or give one to a crystal that really has none."], "values": {"refractive_index_at_long_wavelengths": 1.86, "electronic_permittivity": 3.46, "refractive_index_at_589_nm": 1.91, "refractive_index_at_589_nm_by_polarisation": {"across c": 1.92, "along c": 1.91}, "birefringence_at_long_wavelengths": 0.001, "birefringence_at_589_nm": 0.004, "abbe_number": 21, "onset_of_direct_absorption_at_1_per_μm_eV": 4.15, "onset_above_band_gap_eV": 0.36, "onset_of_direct_absorption_at_10_per_μm_eV": 4.27, "direct_absorption_at_589_nm_per_μm": 0, "efficiency_of_an_ideal_solar_cell_0.5_μm_thick_by_direct_absorption_percent": 0.0}, "structure": {"cell": {"a": 7.197, "c": 8.822}, "sites": [["Rb", "1a", 0, 0, 0], ["Rb", "2d", "1/3", "2/3", 0.3335], ["Mn", "2d", "1/3", "2/3", 0.8384], ["Ge", "1b", 0, 0, 0.5], ["Cl", "3e", 0.5, 0, 0], ["Cl", "6i", 0.1702, 0.8298, 0.6719]], "relaxed_in": "r²SCAN+U+rVV10 (U = 1.7 eV on Mn)", "starting_structure": "a calculated one from the Alexandria database"}, "ground_state": {"method": "r²SCAN+U+rVV10", "program": "dft", "energy_above_hull_meV_per_atom": 22, "magnetic_order": "antiferromagnetic"}, "notes_on_the_results": {"notes": ["Every transition is moved up by 0.70 eV, which makes the least direct gap 4.15 eV, as in HSE06. The band gap in HSE06 is 3.79 eV, and without phonons nothing is absorbed between the two.", "The transition across r²SCAN+U+rVV10's least direct gap, at H, is allowed: its Kane energy 2|p|²/m is 1.12 eV, as a mean over polarisations (1.7 across c and 0.00 along c).", "Some polarisation reaches 1 per μm at 4.15 eV, and at 4.26 eV all of them do, a spread of 0.11 eV. By axis, it is first reached at 4.15 eV across c and 4.26 eV along c.", "Up to 11 eV, the mean ε₂, smoothed by 0.1 eV, has 6 peaks, of which the lowest in energy and the most prominent are 2.1 at 4.4 eV, 3.4 at 5.1 eV, 3.2 at 6.0 eV and 4.3 at 9.9 eV."]}, "run_times": {"this_property": ["HSE06 single point with band energies (15 atoms, 18 k-points, bands at 3 k-points, spin-polarised): 78 s on 16 vCPUs (Intel Xeon).", "r²SCAN+U+rVV10 single point with independent-particle optics (15 atoms, 135 k-points, 149 bands, k·p interpolation between the k-points, spin-polarised): 69 s on 16 vCPUs (Intel Xeon).", "r²SCAN+U+rVV10 single point with independent-particle optics (15 atoms, 135 k-points, 1 k-point for the optics, 42 empty bands, spin-polarised): 58 s on 16 vCPUs (Intel Xeon).", "Together these used 55 vCPU-minutes."]}}